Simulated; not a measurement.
{"formula": "AgMn(SeO4)2", "space_group": "P-1", "property": "Bader charges", "method": {"name": "r²SCAN, with Bader's analysis of the density", "program": "our DFT code", "known_error": "In our tests on over 100 crystals, our DFT code's and VASP's mean charges of an element differed by 0.01 e in the median, and by about 0.3 e at most, in perchlorates, where our DFT code's match a calculation with all the electrons."}, "notes": ["Sites are numbered by element in the order of the structure's list, and are given only where an element's atoms differ by 0.05 e or more.", "A Bader charge is not an oxidation state: in a salt it's usually smaller, and in an alloy it also counts how the atoms share the space.", "Our own script averages the atoms' charges, and gives any maximum of the density on a bond between two like atoms of a non-metal or metalloid to those atoms.", "The remaining notes are on the crystal's structure and ground state.", "r²SCAN can choose the wrong magnetic order, or give one to a crystal that really has none."], "caution": "The crystal's structure or ground state is in some doubt; see the notes after the results.", "structure": {"cell": {"a": 4.806, "b": 4.879, "c": 7.811, "alpha": 75.79, "beta": 73.01, "gamma": 62.22}, "sites": [["Ag", "1a", 0, 0, 0], ["Mn", "1h", 0.5, 0.5, 0.5], ["Se", "2i", 0.2299, 0.2437, 0.2639], ["O", "2i", 0.1191, 0.4701, 0.6538], ["O", "2i", 0.2207, 0.9021, 0.3282], ["O", "2i", 0.3061, 0.3191, 0.0458], ["O", "2i", 0.4782, 0.7564, 0.6601]], "relaxed_in": "r²SCAN", "starting_structure": "a calculated one from the Alexandria database"}, "values": {"mean_charges_e": {"Ag": 0.78, "Mn": 1.92, "Se": 2.96, "O": -1.08}, "charges_of_unlike_sites_e": {"O1": -1.08, "O2": -1.1, "O3": -1.04, "O4": -1.09}, "mean_basin_volumes_Å3": {"Ag": 20.3, "Mn": 7.8, "Se": 8.0, "O": 13.7}}, "ground_state": {"method": "r²SCAN", "program": "our DFT code", "energy_above_hull_meV_per_atom": 94, "magnetic_order": "antiferromagnetic"}, "notes_on_the_results": {"notes": ["The remaining notes are on the crystal's structure and ground state.", "The crystal's relaxation began in space group R-3 with 12 atoms in the primitive cell, and didn't keep that symmetry.", "Without a U, the gap in r²SCAN of a compound with moments on an open d shell can be several times too narrow."]}, "run_times": {"this_property": ["Our DFT code, r²SCAN single point with Bader charges (24 atoms, 128 k-points, spin-polarised): 54 s on 16 vCPUs (Intel Xeon)."]}}